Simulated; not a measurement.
{"formula": "MgCd4S5", "space_group": "R3m", "property": "point defect", "of": {"defect": "Tm on Cd's site", "site": ["Cd", "3a", 0, 0, 0.7991]}, "method": {"name": "r²SCAN+rVV10 supercell at one k-point, searched from several starting structures in PBEsol, corrected for its size, and set against HSE06's band edges, with the 4f electrons of Tm held in the core, as many as Tm³⁺ has", "program": "VASP 6.6.1, with our DFT code for the band edges and the permittivity, and pydefect 0.10.1 for the correction", "known_error": "This sort of defect wasn't checked systematically, but donors' levels deeper than 0.1 eV were 0.4 eV from measured ones on average, and anion vacancies' 0.6 eV; any level at which the 4f shell of Tm gains or loses an electron is missing, and so is any charge that needs one; formation energies were 0.5 eV off for Schottky and Frenkel pairs, nearly all in halides, and a like calculation of neutral oxygen vacancies was 0.8 eV off."}, "notes": ["Only the nearest neighbours are listed, so longer bonds may be left out.", "The remaining notes are on the crystal's structure and ground state.", "The gap in r²SCAN+rVV10 is typically 20 to 30% too narrow, by our tests."], "caution": "Some of these results are doubtful; see the notes after them.", "structure": {"cell": {"a": 4.108, "c": 50.325}, "sites": [["Mg", "3a", 0, 0, 0], ["Cd", "3a", 0, 0, 0.2], ["Cd", "3a", 0, 0, 0.398], ["Cd", "3a", 0, 0, 0.6008], ["Cd", "3a", 0, 0, 0.7991], ["S", "3a", 0, 0, 0.1497], ["S", "3a", 0, 0, 0.3476], ["S", "3a", 0, 0, 0.5506], ["S", "3a", 0, 0, 0.7488], ["S", "3a", 0, 0, 0.9515]], "relaxed_in": "r²SCAN+rVV10", "starting_structure": "a calculated one from the Alexandria database"}, "values": {"host_band_gap_eV": 2.39, "stable_charges": [1, 0], "transition_levels": [{"charges": "+1/0", "above_valence_band_eV": 2.35, "below_conduction_band_eV": 0.04, "kind": "shallow donor"}], "formation_energy_with_fermi_level_at_valence_band_top_eV": {"+1": -0.79, "0": 1.56}, "formation_energy_with_fermi_level_in_mid_gap_eV": 0.41, "growth_for_these_energies": {"favours_the_defect": "most", "chemical_potentials_from_elements_at_0_K_eV": {"Tm": -3.75, "Cd": 0.0}, "in_equilibrium_with": ["the phases into which the crystal would decompose, in its place", "elemental Cd", "solid MgS from the Materials Project", "solid Tm₂CdS₄ from the Materials Project"]}}, "ground_state": {"method": "r²SCAN+rVV10", "program": "our DFT code", "energy_above_hull_meV_per_atom": 16, "magnetic_order": "none"}, "notes_on_the_results": {"notes": ["Charges from +1 to −1 were calculated, in a supercell of 70 atoms whose images lie 10.9 Å apart. There, at one mean-value k-point, away from Γ, VASP relaxed ten defect structures with PBEsol, and then, with r²SCAN+rVV10, the best at each charge that the defect held. A relaxation stops, often at its first step in the second functional, once it is predicted to gain under 4 meV more in the first or 8 meV in the second, and that gain is counted. One that runs out of steps may have up to 50 meV left. The size correction (after Kumagai and Oba) uses a static permittivity of 8.2 to 8.3 by axis. Of three sites it is on the one that is lowest at a charge of +1, by 0.00 and 0.07 eV in PBEsol. Its other charges were started only there, and on another site its levels may differ. Of the four sites that Cd has, only three were calculated.", "Aligned by the mean electrostatic potential, HSE06's valence-band top lies 0.38 eV below r²SCAN+rVV10's, and its conduction-band bottom 0.24 eV above r²SCAN+rVV10's, whose gap is 1.77 eV with the supercell's settings. Unless it is said below, a deep level stays put while those edges move, so its depth changes by that edge's shift.", "The level (+1/0) is shallow: no deeper state of its electron was found by a search that began in PBEsol, and a hydrogen-like model with a calculated band mass of 0.19 free-electron masses binds it by roughly 0.038 eV.", "At a charge of +1, it has 4 S at 2.56 Å, where Cd had 4 S at 2.53 Å.", "These energies put the crystal 16 meV per atom above its competing phases of other formulas, which is within the functional's error, so it is taken as level with them, which narrows the chemical potentials' range or fixes them.", "The 4f electrons of Tm are held in the core, so any band edge, level or trapping that they would bring is left out. At a charge of −1 the extra electrons spread widely from each of the search's usual starting structures that settled in PBEsol, whose conduction band lies too low. So four distorted starting structures were relaxed again at a k-point where that band lies 0.56 eV higher. The lowest structure that kept those electrons localised gave no such state back at the usual k-point, with its atoms held. A DX centre isn't ruled out.", "With the Fermi level at the valence-band top, the formation energy is 5.51 eV at a charge of −1. By these runs that charge is never stable, and in a larger cell the defect may not keep it.", "With the Fermi level less than 0.79 eV above the valence-band top its energy is below zero, so it would form until it had pushed the Fermi level back."]}, "run_times": {"this_property": ["Our DFT code, r²SCAN single point, 2 runs (10 atoms): 7 s (49 k-points) and 14 s (196 k-points) on 4 vCPUs (AMD EPYC).", "Our DFT code, r²SCAN single point with band energies, 3 runs (10 atoms): from 8 s (49 k-points, bands at 3 k-points) to 14 s (49 k-points, bands at 28 k-points) on 4 vCPUs (AMD EPYC), summing to 35 s.", "Our DFT code, HSE06 single point (10 atoms, 49 k-points): 30 s on 16 vCPUs (AMD EPYC).", "Our DFT code, r²SCAN DFPT Γ-point phonons, permittivity and Born charges with their ground state (10 atoms, 100 k-points, further k-points of its own for the field's response): 67 s on 16 vCPUs (AMD EPYC).", "pydefect, finite-size charge corrections, 11 runs: 2 to 3 s each on 4 vCPUs, summing to 23 s.", "Its runs, timed or not, include those on the perfect crystal, and any on an element, but not those behind its hull of competing phases."]}}